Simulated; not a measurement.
{"series": "on several surfaces: first AlMe₂Cl monomer binds at X–H and loses Me as CH₄; and in this step H₂O replaces the grafted group's Me with OH, releasing CH₄", "what_changes": "the surface", "about": "These values are gathered from the members' own records, and the series may have further members that aren't given here. A pair of members is compared in the methods that have both. The methods disagree on it if two put it in opposite orders, each by more than any stated margin, and it's otherwise too close to tell if one is within that margin. Signs are counted likewise. A percentage is null where the mean size is within the margin. Agreement between methods doesn't show that they're right.", "quantities": [{"quantity": "the barrier from the lowest earlier minimum on the surface to the saddle, in eV", "methods_and_checks": [{"for": ["amorphous InGaZnO₄ with 6.9 OH per nm²", "hydroxylated hexagonal La₂O₃(0001), with 10.0 OH per nm²", "hydroxylated monoclinic HfO₂(-111), with 2.3 terminal OH and 2.3 bridging OH per nm²", "hydroxylated α-Al₂O₃(0001), with 15.3 bridging OH per nm²"], "about": "Plane-wave PAW DFT on slabs in the DFT code, with no zero-point terms. A learned potential proposed the structures, r²SCAN+rVV10 converged them, and any other method is a single point on those. This sort of step missed our check against measurements. Against 4 measured apparent activation energies, of silanes with silica's OH and of water with Al–CH₃, with zero-point terms added, r²SCAN+rVV10 was off by 0.27 eV on average (31% of their mean size), and too low in 2. On the same structures the error was 0.26 eV (30%) in HSE06-D3(BJ), 0.28 eV (33%) in rev-vdW-DF2, 0.48 eV (56%) in RPBE. Of 5 differences over 0.3 eV between those cases, r²SCAN+rVV10 had the right sign in 3, and was off by 0.45 eV (55%) on average. One reference was measured in supercritical CO₂, and one is our slope through two measured rates. No barrier of a metal precursor, or on a nitride, was checked. As a rough test of energies, one molecule's ligand exchanges in r²SCAN+rVV10 released this share of a whole cycle's measured heat, which includes the film's condensation: 72% for Al₂O₃. RPBE has no dispersion term, so can put a state that dispersion binds, as it does a large adsorbed molecule, far too high. The methods' agreement is therefore also counted without it."}, {"for": ["α-cristobalite SiO₂(101) with 4.9 single silanols per nm²"], "about": "Plane-wave PAW DFT on slabs in the DFT code, with no zero-point terms. A learned potential proposed the structures, r²SCAN+rVV10 converged them, and any other method is a single point on those. This sort of step missed our check against measurements. Against 4 measured apparent activation energies, of silanes with silica's OH and of water with Al–CH₃, with zero-point terms added, r²SCAN+rVV10 was off by 0.27 eV on average (31% of their mean size), and too low in 2. On the same structures the error was 0.26 eV (30%) in HSE06-D3(BJ), 0.28 eV (33%) in rev-vdW-DF2, 0.48 eV (56%) in RPBE. Of 5 differences over 0.3 eV between those cases, r²SCAN+rVV10 had the right sign in 3, and was off by 0.45 eV (55%) on average. One reference was measured in supercritical CO₂, and one is our slope through two measured rates. No barrier of a metal precursor, or on a nitride, was checked. As a rough test of energies, one molecule's ligand exchanges in r²SCAN+rVV10 released this share of a whole cycle's measured heat, which includes the film's condensation: 72% for Al₂O₃. RPBE has no dispersion term, so can put a state that dispersion binds, as it does a large adsorbed molecule, far too high. The methods' agreement is therefore also counted without it. A value “on a cluster” is a hybrid's on the slab, corrected to the named method on a cluster that is cut from it, and so isn't independent of that hybrid's."}], "members": [{"member": "amorphous InGaZnO₄ with 6.9 OH per nm²", "note": "Its own record lists a doubt. It counts from the gas bound at another site. It lies at whichever site of one amorphous patch its own search chose, so a difference from another member can be that of their sites.", "r²SCAN+rVV10": 1.27, "HSE06-D3(BJ)": 1.29, "rev-vdW-DF2": 1.25, "RPBE": 1.2, "ωB97M-V": 1.43}, {"member": "hydroxylated hexagonal La₂O₃(0001), with 10.0 OH per nm²", "note": "Only a later part of the step has a saddle."}, {"member": "hydroxylated monoclinic HfO₂(-111), with 2.3 terminal OH and 2.3 bridging OH per nm²", "note": "Its own record lists a doubt. It counts from the gas bound at another site.", "r²SCAN+rVV10": 1.79, "HSE06-D3(BJ)": 1.82, "rev-vdW-DF2": 1.71, "RPBE": 1.56, "ωB97M-V": 1.97}, {"member": "hydroxylated α-Al₂O₃(0001), with 15.3 bridging OH per nm²", "r²SCAN+rVV10": 0.64, "HSE06-D3(BJ)": 0.73, "rev-vdW-DF2": 0.68, "RPBE": 0.76, "ωB97M-V": 0.74}, {"member": "α-cristobalite SiO₂(101) with 4.9 single silanols per nm²", "r²SCAN+rVV10": 1.12, "CCSD(T) on a cluster": 1.36, "HSE06-D3(BJ)": 1.21, "rev-vdW-DF2": 1.09, "RPBE": 1.21, "ωB97M-V": 1.35}], "agreement": {"margin": 0.03, "all methods but RPBE and CCSD(T) on a cluster": {"on_each_member's_sign": {"agree": 4, "disagree": 0}, "on_each_pair's_order": {"agree": 6, "disagree": 0}}, "all methods": {"on_each_member's_sign": {"agree": 4, "disagree": 0}, "on_each_pair's_order": {"agree": 5, "disagree": 0, "too_close_to_tell": 1}}, "HSE06-D3(BJ) against r²SCAN+rVV10": {"on_each_member's_sign": {"agree": 4, "disagree": 0}, "on_each_pair's_order": {"agree": 6, "disagree": 0}, "mean_difference": 0.0575, "mean_absolute_difference_as_percent_of_the_mean_size": 4.8, "mean_absolute_difference_in_changes_between_members_as_percent_of_their_mean_size": 7.5}, "rev-vdW-DF2 against r²SCAN+rVV10": {"on_each_member's_sign": {"agree": 4, "disagree": 0}, "on_each_pair's_order": {"agree": 6, "disagree": 0}, "mean_difference": -0.0225, "mean_absolute_difference_as_percent_of_the_mean_size": 3.5, "mean_absolute_difference_in_changes_between_members_as_percent_of_their_mean_size": 10.3}, "ωB97M-V against r²SCAN+rVV10": {"on_each_member's_sign": {"agree": 4, "disagree": 0}, "on_each_pair's_order": {"agree": 6, "disagree": 0}, "mean_difference": 0.167, "mean_absolute_difference_as_percent_of_the_mean_size": 13.9, "mean_absolute_difference_in_changes_between_members_as_percent_of_their_mean_size": 11.4}, "RPBE against r²SCAN+rVV10": {"on_each_member's_sign": {"agree": 4, "disagree": 0}, "on_each_pair's_order": {"agree": 5, "disagree": 0, "too_close_to_tell": 1}, "mean_difference": -0.0225, "mean_absolute_difference_as_percent_of_the_mean_size": 10.6, "mean_absolute_difference_in_changes_between_members_as_percent_of_their_mean_size": 33.6}}}, {"quantity": "the largest rise on the whole way from the reactants to the products, any desorption included, in eV", "methods_and_checks": [{"for": ["amorphous InGaZnO₄ with 6.9 OH per nm²", "hydroxylated hexagonal La₂O₃(0001), with 10.0 OH per nm²", "hydroxylated monoclinic HfO₂(-111), with 2.3 terminal OH and 2.3 bridging OH per nm²", "hydroxylated α-Al₂O₃(0001), with 15.3 bridging OH per nm²"], "about": "Plane-wave PAW DFT on slabs in the DFT code, with no zero-point terms. A learned potential proposed the structures, r²SCAN+rVV10 converged them, and any other method is a single point on those. This sort of step missed our check against measurements. Against 4 measured apparent activation energies, of silanes with silica's OH and of water with Al–CH₃, with zero-point terms added, r²SCAN+rVV10 was off by 0.27 eV on average (31% of their mean size), and too low in 2. On the same structures the error was 0.26 eV (30%) in HSE06-D3(BJ), 0.28 eV (33%) in rev-vdW-DF2, 0.48 eV (56%) in RPBE. Of 5 differences over 0.3 eV between those cases, r²SCAN+rVV10 had the right sign in 3, and was off by 0.45 eV (55%) on average. One reference was measured in supercritical CO₂, and one is our slope through two measured rates. No barrier of a metal precursor, or on a nitride, was checked. As a rough test of energies, one molecule's ligand exchanges in r²SCAN+rVV10 released this share of a whole cycle's measured heat, which includes the film's condensation: 72% for Al₂O₃. RPBE has no dispersion term, so can put a state that dispersion binds, as it does a large adsorbed molecule, far too high. The methods' agreement is therefore also counted without it."}, {"for": ["α-cristobalite SiO₂(101) with 4.9 single silanols per nm²"], "about": "Plane-wave PAW DFT on slabs in the DFT code, with no zero-point terms. A learned potential proposed the structures, r²SCAN+rVV10 converged them, and any other method is a single point on those. This sort of step missed our check against measurements. Against 4 measured apparent activation energies, of silanes with silica's OH and of water with Al–CH₃, with zero-point terms added, r²SCAN+rVV10 was off by 0.27 eV on average (31% of their mean size), and too low in 2. On the same structures the error was 0.26 eV (30%) in HSE06-D3(BJ), 0.28 eV (33%) in rev-vdW-DF2, 0.48 eV (56%) in RPBE. Of 5 differences over 0.3 eV between those cases, r²SCAN+rVV10 had the right sign in 3, and was off by 0.45 eV (55%) on average. One reference was measured in supercritical CO₂, and one is our slope through two measured rates. No barrier of a metal precursor, or on a nitride, was checked. As a rough test of energies, one molecule's ligand exchanges in r²SCAN+rVV10 released this share of a whole cycle's measured heat, which includes the film's condensation: 72% for Al₂O₃. RPBE has no dispersion term, so can put a state that dispersion binds, as it does a large adsorbed molecule, far too high. The methods' agreement is therefore also counted without it. A value “on a cluster” is a hybrid's on the slab, corrected to the named method on a cluster that is cut from it, and so isn't independent of that hybrid's."}], "members": [{"member": "amorphous InGaZnO₄ with 6.9 OH per nm²", "note": "Its own record lists a doubt. It counts from the gas bound at another site. It lies at whichever site of one amorphous patch its own search chose, so a difference from another member can be that of their sites.", "r²SCAN+rVV10": 1.27, "HSE06-D3(BJ)": 1.29, "rev-vdW-DF2": 1.25, "RPBE": 1.2, "ωB97M-V": 1.43}, {"member": "hydroxylated hexagonal La₂O₃(0001), with 10.0 OH per nm²", "note": "Only a later part of the step has a saddle."}, {"member": "hydroxylated monoclinic HfO₂(-111), with 2.3 terminal OH and 2.3 bridging OH per nm²", "note": "Its own record lists a doubt. It counts from the gas bound at another site.", "r²SCAN+rVV10": 1.79, "HSE06-D3(BJ)": 1.82, "rev-vdW-DF2": 1.71, "RPBE": 1.56, "ωB97M-V": 1.97}, {"member": "hydroxylated α-Al₂O₃(0001), with 15.3 bridging OH per nm²", "r²SCAN+rVV10": 0.64, "HSE06-D3(BJ)": 0.73, "rev-vdW-DF2": 0.68, "RPBE": 0.76, "ωB97M-V": 0.74}, {"member": "α-cristobalite SiO₂(101) with 4.9 single silanols per nm²", "r²SCAN+rVV10": 1.12, "CCSD(T) on a cluster": 1.36, "HSE06-D3(BJ)": 1.21, "rev-vdW-DF2": 1.09, "RPBE": 1.21, "ωB97M-V": 1.35}], "agreement": {"margin": 0.03, "all methods but RPBE and CCSD(T) on a cluster": {"on_each_member's_sign": {"agree": 4, "disagree": 0}, "on_each_pair's_order": {"agree": 6, "disagree": 0}}, "all methods": {"on_each_member's_sign": {"agree": 4, "disagree": 0}, "on_each_pair's_order": {"agree": 5, "disagree": 0, "too_close_to_tell": 1}}, "HSE06-D3(BJ) against r²SCAN+rVV10": {"on_each_member's_sign": {"agree": 4, "disagree": 0}, "on_each_pair's_order": {"agree": 6, "disagree": 0}, "mean_difference": 0.0575, "mean_absolute_difference_as_percent_of_the_mean_size": 4.8, "mean_absolute_difference_in_changes_between_members_as_percent_of_their_mean_size": 7.5}, "rev-vdW-DF2 against r²SCAN+rVV10": {"on_each_member's_sign": {"agree": 4, "disagree": 0}, "on_each_pair's_order": {"agree": 6, "disagree": 0}, "mean_difference": -0.0225, "mean_absolute_difference_as_percent_of_the_mean_size": 3.5, "mean_absolute_difference_in_changes_between_members_as_percent_of_their_mean_size": 10.3}, "ωB97M-V against r²SCAN+rVV10": {"on_each_member's_sign": {"agree": 4, "disagree": 0}, "on_each_pair's_order": {"agree": 6, "disagree": 0}, "mean_difference": 0.167, "mean_absolute_difference_as_percent_of_the_mean_size": 13.9, "mean_absolute_difference_in_changes_between_members_as_percent_of_their_mean_size": 11.4}, "RPBE against r²SCAN+rVV10": {"on_each_member's_sign": {"agree": 4, "disagree": 0}, "on_each_pair's_order": {"agree": 5, "disagree": 0, "too_close_to_tell": 1}, "mean_difference": -0.0225, "mean_absolute_difference_as_percent_of_the_mean_size": 10.6, "mean_absolute_difference_in_changes_between_members_as_percent_of_their_mean_size": 33.6}}}, {"quantity": "the saddle's energy from the gas, in eV", "methods_and_checks": [{"for": ["amorphous InGaZnO₄ with 6.9 OH per nm²", "hydroxylated hexagonal La₂O₃(0001), with 10.0 OH per nm²", "hydroxylated monoclinic HfO₂(-111), with 2.3 terminal OH and 2.3 bridging OH per nm²", "hydroxylated α-Al₂O₃(0001), with 15.3 bridging OH per nm²"], "about": "Plane-wave PAW DFT on slabs in the DFT code, with no zero-point terms. A learned potential proposed the structures, r²SCAN+rVV10 converged them, and any other method is a single point on those. This sort of step missed our check against measurements. Against 4 measured apparent activation energies, of silanes with silica's OH and of water with Al–CH₃, with zero-point terms added, r²SCAN+rVV10 was off by 0.27 eV on average (31% of their mean size), and too low in 2. On the same structures the error was 0.26 eV (30%) in HSE06-D3(BJ), 0.28 eV (33%) in rev-vdW-DF2, 0.48 eV (56%) in RPBE. Of 5 differences over 0.3 eV between those cases, r²SCAN+rVV10 had the right sign in 3, and was off by 0.45 eV (55%) on average. One reference was measured in supercritical CO₂, and one is our slope through two measured rates. No barrier of a metal precursor, or on a nitride, was checked. As a rough test of energies, one molecule's ligand exchanges in r²SCAN+rVV10 released this share of a whole cycle's measured heat, which includes the film's condensation: 72% for Al₂O₃. RPBE has no dispersion term, so can put a state that dispersion binds, as it does a large adsorbed molecule, far too high. The methods' agreement is therefore also counted without it."}, {"for": ["α-cristobalite SiO₂(101) with 4.9 single silanols per nm²"], "about": "Plane-wave PAW DFT on slabs in the DFT code, with no zero-point terms. A learned potential proposed the structures, r²SCAN+rVV10 converged them, and any other method is a single point on those. This sort of step missed our check against measurements. Against 4 measured apparent activation energies, of silanes with silica's OH and of water with Al–CH₃, with zero-point terms added, r²SCAN+rVV10 was off by 0.27 eV on average (31% of their mean size), and too low in 2. On the same structures the error was 0.26 eV (30%) in HSE06-D3(BJ), 0.28 eV (33%) in rev-vdW-DF2, 0.48 eV (56%) in RPBE. Of 5 differences over 0.3 eV between those cases, r²SCAN+rVV10 had the right sign in 3, and was off by 0.45 eV (55%) on average. One reference was measured in supercritical CO₂, and one is our slope through two measured rates. No barrier of a metal precursor, or on a nitride, was checked. As a rough test of energies, one molecule's ligand exchanges in r²SCAN+rVV10 released this share of a whole cycle's measured heat, which includes the film's condensation: 72% for Al₂O₃. RPBE has no dispersion term, so can put a state that dispersion binds, as it does a large adsorbed molecule, far too high. The methods' agreement is therefore also counted without it. A value “on a cluster” is a hybrid's on the slab, corrected to the named method on a cluster that is cut from it, and so isn't independent of that hybrid's."}], "members": [{"member": "amorphous InGaZnO₄ with 6.9 OH per nm²", "note": "Its own record lists a doubt. It lies at whichever site of one amorphous patch its own search chose, so a difference from another member can be that of their sites.", "r²SCAN+rVV10": 0.32, "HSE06-D3(BJ)": 0.48, "rev-vdW-DF2": 0.46, "RPBE": 0.93, "ωB97M-V": 0.52}, {"member": "hydroxylated hexagonal La₂O₃(0001), with 10.0 OH per nm²", "note": "Only a later part of the step has a saddle."}, {"member": "hydroxylated monoclinic HfO₂(-111), with 2.3 terminal OH and 2.3 bridging OH per nm²", "note": "Its own record lists a doubt.", "r²SCAN+rVV10": 0.34, "HSE06-D3(BJ)": 0.46, "rev-vdW-DF2": 0.44, "RPBE": 0.84, "ωB97M-V": 0.54}, {"member": "hydroxylated α-Al₂O₃(0001), with 15.3 bridging OH per nm²", "r²SCAN+rVV10": -0.04, "HSE06-D3(BJ)": 0.1, "rev-vdW-DF2": 0.05, "RPBE": 0.52, "ωB97M-V": 0.12}, {"member": "α-cristobalite SiO₂(101) with 4.9 single silanols per nm²", "r²SCAN+rVV10": 0.0, "CCSD(T) on a cluster": 0.33, "HSE06-D3(BJ)": 0.11, "rev-vdW-DF2": 0.07, "RPBE": 0.4, "ωB97M-V": 0.31}], "agreement": {"margin": 0.03, "all methods but RPBE and CCSD(T) on a cluster": {"on_each_member's_sign": {"agree": 2, "disagree": 1, "too_close_to_tell": 1}, "on_each_pair's_order": {"agree": 4, "disagree": 0, "too_close_to_tell": 2}}, "all methods": {"on_each_member's_sign": {"agree": 2, "disagree": 1, "too_close_to_tell": 1}, "on_each_pair's_order": {"agree": 4, "disagree": 1, "too_close_to_tell": 1}}, "HSE06-D3(BJ) against r²SCAN+rVV10": {"on_each_member's_sign": {"agree": 2, "disagree": 1, "too_close_to_tell": 1}, "on_each_pair's_order": {"agree": 4, "disagree": 0, "too_close_to_tell": 2}, "mean_difference": 0.133, "mean_absolute_difference_as_percent_of_the_mean_size": 75.7, "mean_absolute_difference_in_changes_between_members_as_percent_of_their_mean_size": 11.6}, "rev-vdW-DF2 against r²SCAN+rVV10": {"on_each_member's_sign": {"agree": 2, "disagree": 1, "too_close_to_tell": 1}, "on_each_pair's_order": {"agree": 4, "disagree": 0, "too_close_to_tell": 2}, "mean_difference": 0.1, "mean_absolute_difference_as_percent_of_the_mean_size": 57.1, "mean_absolute_difference_in_changes_between_members_as_percent_of_their_mean_size": 15.1}, "ωB97M-V against r²SCAN+rVV10": {"on_each_member's_sign": {"agree": 2, "disagree": 1, "too_close_to_tell": 1}, "on_each_pair's_order": {"agree": 5, "disagree": 0, "too_close_to_tell": 1}, "mean_difference": 0.217, "mean_absolute_difference_as_percent_of_the_mean_size": 124.3, "mean_absolute_difference_in_changes_between_members_as_percent_of_their_mean_size": 30.8}, "RPBE against r²SCAN+rVV10": {"on_each_member's_sign": {"agree": 2, "disagree": 1, "too_close_to_tell": 1}, "on_each_pair's_order": {"agree": 4, "disagree": 1, "too_close_to_tell": 1}, "mean_difference": 0.518, "mean_absolute_difference_as_percent_of_the_mean_size": 295.7, "mean_absolute_difference_in_changes_between_members_as_percent_of_their_mean_size": 47.3}}}, {"quantity": "the adsorption energy, in eV", "methods_and_checks": [{"for": ["amorphous InGaZnO₄ with 6.9 OH per nm²", "hydroxylated hexagonal La₂O₃(0001), with 10.0 OH per nm²", "hydroxylated monoclinic HfO₂(-111), with 2.3 terminal OH and 2.3 bridging OH per nm²", "hydroxylated α-Al₂O₃(0001), with 15.3 bridging OH per nm²"], "about": "Plane-wave PAW DFT on slabs in the DFT code, with no zero-point terms. A learned potential proposed the structures, r²SCAN+rVV10 converged them, and any other method is a single point on those. This sort of step missed our check against measurements. Against 4 measured apparent activation energies, of silanes with silica's OH and of water with Al–CH₃, with zero-point terms added, r²SCAN+rVV10 was off by 0.27 eV on average (31% of their mean size), and too low in 2. On the same structures the error was 0.26 eV (30%) in HSE06-D3(BJ), 0.28 eV (33%) in rev-vdW-DF2, 0.48 eV (56%) in RPBE. Of 5 differences over 0.3 eV between those cases, r²SCAN+rVV10 had the right sign in 3, and was off by 0.45 eV (55%) on average. One reference was measured in supercritical CO₂, and one is our slope through two measured rates. No barrier of a metal precursor, or on a nitride, was checked. As a rough test of energies, one molecule's ligand exchanges in r²SCAN+rVV10 released this share of a whole cycle's measured heat, which includes the film's condensation: 72% for Al₂O₃. RPBE has no dispersion term, so can put a state that dispersion binds, as it does a large adsorbed molecule, far too high. The methods' agreement is therefore also counted without it."}, {"for": ["α-cristobalite SiO₂(101) with 4.9 single silanols per nm²"], "about": "Plane-wave PAW DFT on slabs in the DFT code, with no zero-point terms. A learned potential proposed the structures, r²SCAN+rVV10 converged them, and any other method is a single point on those. This sort of step missed our check against measurements. Against 4 measured apparent activation energies, of silanes with silica's OH and of water with Al–CH₃, with zero-point terms added, r²SCAN+rVV10 was off by 0.27 eV on average (31% of their mean size), and too low in 2. On the same structures the error was 0.26 eV (30%) in HSE06-D3(BJ), 0.28 eV (33%) in rev-vdW-DF2, 0.48 eV (56%) in RPBE. Of 5 differences over 0.3 eV between those cases, r²SCAN+rVV10 had the right sign in 3, and was off by 0.45 eV (55%) on average. One reference was measured in supercritical CO₂, and one is our slope through two measured rates. No barrier of a metal precursor, or on a nitride, was checked. As a rough test of energies, one molecule's ligand exchanges in r²SCAN+rVV10 released this share of a whole cycle's measured heat, which includes the film's condensation: 72% for Al₂O₃. RPBE has no dispersion term, so can put a state that dispersion binds, as it does a large adsorbed molecule, far too high. The methods' agreement is therefore also counted without it. A value “on a cluster” is a hybrid's on the slab, corrected to the named method on a cluster that is cut from it, and so isn't independent of that hybrid's."}], "members": [{"member": "amorphous InGaZnO₄ with 6.9 OH per nm²", "note": "Its own record lists a doubt. It lies at whichever site of one amorphous patch its own search chose, so a difference from another member can be that of their sites.", "r²SCAN+rVV10": -0.95, "HSE06-D3(BJ)": -0.81, "rev-vdW-DF2": -0.78, "RPBE": -0.27, "ωB97M-V": -0.91}, {"member": "hydroxylated hexagonal La₂O₃(0001), with 10.0 OH per nm²", "note": "Its own record lists a doubt. Its path starts with one bond already parted, for which no saddle was located.", "r²SCAN+rVV10": -0.92, "HSE06-D3(BJ)": -0.86, "rev-vdW-DF2": -0.79, "RPBE": -0.28, "ωB97M-V": -0.84}, {"member": "hydroxylated monoclinic HfO₂(-111), with 2.3 terminal OH and 2.3 bridging OH per nm²", "note": "Its own record lists a doubt.", "r²SCAN+rVV10": -1.45, "HSE06-D3(BJ)": -1.36, "rev-vdW-DF2": -1.28, "RPBE": -0.72, "ωB97M-V": -1.43}, {"member": "hydroxylated α-Al₂O₃(0001), with 15.3 bridging OH per nm²", "r²SCAN+rVV10": -0.68, "HSE06-D3(BJ)": -0.64, "rev-vdW-DF2": -0.63, "RPBE": -0.24, "ωB97M-V": -0.63}, {"member": "α-cristobalite SiO₂(101) with 4.9 single silanols per nm²", "note": "In its adsorbed state a bond of the surface's own has already changed.", "r²SCAN+rVV10": -1.13, "CCSD(T) on a cluster": -1.03, "HSE06-D3(BJ)": -1.1, "rev-vdW-DF2": -1.02, "RPBE": -0.81, "ωB97M-V": -1.04}], "agreement": {"margin": 0.03, "all methods but RPBE and CCSD(T) on a cluster": {"on_each_member's_sign": {"agree": 5, "disagree": 0}, "on_each_pair's_order": {"agree": 9, "disagree": 1}}, "all methods": {"on_each_member's_sign": {"agree": 5, "disagree": 0}, "on_each_pair's_order": {"agree": 7, "disagree": 2, "too_close_to_tell": 1}}, "HSE06-D3(BJ) against r²SCAN+rVV10": {"on_each_member's_sign": {"agree": 5, "disagree": 0}, "on_each_pair's_order": {"agree": 9, "disagree": 0, "too_close_to_tell": 1}, "mean_difference": 0.072, "mean_absolute_difference_as_percent_of_the_mean_size": 7.0, "mean_absolute_difference_in_changes_between_members_as_percent_of_their_mean_size": 15.4}, "rev-vdW-DF2 against r²SCAN+rVV10": {"on_each_member's_sign": {"agree": 5, "disagree": 0}, "on_each_pair's_order": {"agree": 9, "disagree": 0, "too_close_to_tell": 1}, "mean_difference": 0.126, "mean_absolute_difference_as_percent_of_the_mean_size": 12.3, "mean_absolute_difference_in_changes_between_members_as_percent_of_their_mean_size": 17.1}, "ωB97M-V against r²SCAN+rVV10": {"on_each_member's_sign": {"agree": 5, "disagree": 0}, "on_each_pair's_order": {"agree": 9, "disagree": 0, "too_close_to_tell": 1}, "mean_difference": 0.056, "mean_absolute_difference_as_percent_of_the_mean_size": 5.5, "mean_absolute_difference_in_changes_between_members_as_percent_of_their_mean_size": 10.3}, "RPBE against r²SCAN+rVV10": {"on_each_member's_sign": {"agree": 5, "disagree": 0}, "on_each_pair's_order": {"agree": 7, "disagree": 1, "too_close_to_tell": 2}, "mean_difference": 0.562, "mean_absolute_difference_as_percent_of_the_mean_size": 54.8, "mean_absolute_difference_in_changes_between_members_as_percent_of_their_mean_size": 60.6}}}, {"quantity": "the reaction energy, in eV", "methods_and_checks": [{"for": ["amorphous InGaZnO₄ with 6.9 OH per nm²", "hydroxylated hexagonal La₂O₃(0001), with 10.0 OH per nm²", "hydroxylated monoclinic HfO₂(-111), with 2.3 terminal OH and 2.3 bridging OH per nm²", "hydroxylated α-Al₂O₃(0001), with 15.3 bridging OH per nm²"], "about": "Plane-wave PAW DFT on slabs in the DFT code, with no zero-point terms. A learned potential proposed the structures, r²SCAN+rVV10 converged them, and any other method is a single point on those. This sort of step missed our check against measurements. Against 4 measured apparent activation energies, of silanes with silica's OH and of water with Al–CH₃, with zero-point terms added, r²SCAN+rVV10 was off by 0.27 eV on average (31% of their mean size), and too low in 2. On the same structures the error was 0.26 eV (30%) in HSE06-D3(BJ), 0.28 eV (33%) in rev-vdW-DF2, 0.48 eV (56%) in RPBE. Of 5 differences over 0.3 eV between those cases, r²SCAN+rVV10 had the right sign in 3, and was off by 0.45 eV (55%) on average. One reference was measured in supercritical CO₂, and one is our slope through two measured rates. No barrier of a metal precursor, or on a nitride, was checked. As a rough test of energies, one molecule's ligand exchanges in r²SCAN+rVV10 released this share of a whole cycle's measured heat, which includes the film's condensation: 72% for Al₂O₃. RPBE has no dispersion term, so can put a state that dispersion binds, as it does a large adsorbed molecule, far too high. The methods' agreement is therefore also counted without it."}, {"for": ["α-cristobalite SiO₂(101) with 4.9 single silanols per nm²"], "about": "Plane-wave PAW DFT on slabs in the DFT code, with no zero-point terms. A learned potential proposed the structures, r²SCAN+rVV10 converged them, and any other method is a single point on those. This sort of step missed our check against measurements. Against 4 measured apparent activation energies, of silanes with silica's OH and of water with Al–CH₃, with zero-point terms added, r²SCAN+rVV10 was off by 0.27 eV on average (31% of their mean size), and too low in 2. On the same structures the error was 0.26 eV (30%) in HSE06-D3(BJ), 0.28 eV (33%) in rev-vdW-DF2, 0.48 eV (56%) in RPBE. Of 5 differences over 0.3 eV between those cases, r²SCAN+rVV10 had the right sign in 3, and was off by 0.45 eV (55%) on average. One reference was measured in supercritical CO₂, and one is our slope through two measured rates. No barrier of a metal precursor, or on a nitride, was checked. As a rough test of energies, one molecule's ligand exchanges in r²SCAN+rVV10 released this share of a whole cycle's measured heat, which includes the film's condensation: 72% for Al₂O₃. RPBE has no dispersion term, so can put a state that dispersion binds, as it does a large adsorbed molecule, far too high. The methods' agreement is therefore also counted without it. A value “on a cluster” is a hybrid's on the slab, corrected to the named method on a cluster that is cut from it, and so isn't independent of that hybrid's."}], "members": [{"member": "amorphous InGaZnO₄ with 6.9 OH per nm²", "note": "Its own record lists a doubt. It lies at whichever site of one amorphous patch its own search chose, so a difference from another member can be that of their sites.", "r²SCAN+rVV10": -1.49, "HSE06-D3(BJ)": -1.36, "rev-vdW-DF2": -1.31, "RPBE": -1.27, "ωB97M-V": -1.45}, {"member": "hydroxylated hexagonal La₂O₃(0001), with 10.0 OH per nm²", "note": "Its own record lists a doubt.", "r²SCAN+rVV10": -1.61, "HSE06-D3(BJ)": -1.47, "rev-vdW-DF2": -1.53, "RPBE": -1.53, "ωB97M-V": -1.54}, {"member": "hydroxylated monoclinic HfO₂(-111), with 2.3 terminal OH and 2.3 bridging OH per nm²", "note": "Its own record lists a doubt.", "r²SCAN+rVV10": -1.89, "HSE06-D3(BJ)": -1.72, "rev-vdW-DF2": -1.76, "RPBE": -1.72, "ωB97M-V": -1.82}, {"member": "hydroxylated α-Al₂O₃(0001), with 15.3 bridging OH per nm²", "r²SCAN+rVV10": -1.91, "HSE06-D3(BJ)": -1.77, "rev-vdW-DF2": -1.81, "RPBE": -1.78, "ωB97M-V": -1.83}, {"member": "α-cristobalite SiO₂(101) with 4.9 single silanols per nm²", "r²SCAN+rVV10": -1.67, "HSE06-D3(BJ)": -1.55, "rev-vdW-DF2": -1.57, "RPBE": -1.55, "ωB97M-V": -1.6}], "agreement": {"margin": 0.03, "all methods but RPBE": {"on_each_member's_sign": {"agree": 5, "disagree": 0}, "on_each_pair's_order": {"agree": 9, "disagree": 0, "too_close_to_tell": 1}}, "all methods": {"on_each_member's_sign": {"agree": 5, "disagree": 0}, "on_each_pair's_order": {"agree": 8, "disagree": 0, "too_close_to_tell": 2}}, "HSE06-D3(BJ) against r²SCAN+rVV10": {"on_each_member's_sign": {"agree": 5, "disagree": 0}, "on_each_pair's_order": {"agree": 9, "disagree": 0, "too_close_to_tell": 1}, "mean_difference": 0.14, "mean_absolute_difference_as_percent_of_the_mean_size": 8.2, "mean_absolute_difference_in_changes_between_members_as_percent_of_their_mean_size": 9.8}, "rev-vdW-DF2 against r²SCAN+rVV10": {"on_each_member's_sign": {"agree": 5, "disagree": 0}, "on_each_pair's_order": {"agree": 9, "disagree": 0, "too_close_to_tell": 1}, "mean_difference": 0.118, "mean_absolute_difference_as_percent_of_the_mean_size": 6.9, "mean_absolute_difference_in_changes_between_members_as_percent_of_their_mean_size": 20.5}, "ωB97M-V against r²SCAN+rVV10": {"on_each_member's_sign": {"agree": 5, "disagree": 0}, "on_each_pair's_order": {"agree": 9, "disagree": 0, "too_close_to_tell": 1}, "mean_difference": 0.066, "mean_absolute_difference_as_percent_of_the_mean_size": 3.9, "mean_absolute_difference_in_changes_between_members_as_percent_of_their_mean_size": 7.1}, "RPBE against r²SCAN+rVV10": {"on_each_member's_sign": {"agree": 5, "disagree": 0}, "on_each_pair's_order": {"agree": 8, "disagree": 0, "too_close_to_tell": 2}, "mean_difference": 0.144, "mean_absolute_difference_as_percent_of_the_mean_size": 8.4, "mean_absolute_difference_in_changes_between_members_as_percent_of_their_mean_size": 29.5}}}]}